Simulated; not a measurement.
{"formula": "LaScAs", "space_group": "P4/nmm", "property": "magnetic moments under pressure", "method": {"name": "r²SCAN+rVV10, from cells of slightly less and more volume with the shape and atoms relaxed, at 0 K", "program": "dft", "known_error": "In our tests of r²SCAN on three strongly magnetic metals, the net moment's fall with pressure was within 12% of the measured one in two of them, but three times too small in YFe₂, and in 29 crystals whose d ln m/d ln V was 1 or more, another meta-GGA found no magnetic order in half, and typically differed by a factor of two in the rest."}, "notes": ["The remaining notes are on the crystal's structure and ground state.", "r²SCAN+rVV10 can give a metal moments that are too large, or that the real one lacks, and can choose the wrong order."], "caution": "The crystal's structure or ground state is in some doubt; see the notes after the results.", "structure": {"origin_choice": 2, "cell": {"a": 4.216, "c": 8.372}, "sites": [["La", "2c", 0.25, 0.25, 0.354], ["Sc", "2a", 0.75, 0.25, 0], ["As", "2c", 0.25, 0.25, 0.7671]], "relaxed_in": "r²SCAN+rVV10", "starting_structure": "a calculated one from the Alexandria database"}, "values": {"log_moment_slope_with_log_volume": 0.09, "hydrostatic_bulk_modulus_GPa": 68.8}, "ground_state": {"method": "r²SCAN+rVV10", "program": "dft", "energy_above_hull_meV_per_atom": 33, "magnetic_order": "ferromagnetic", "kind_of_order_is_decided_in_this_method": false}, "notes_on_the_results": {"notes": ["With 2% less and more volume (steps of 0.02 in ln V), and the shape and atoms relaxed, in the same magnetic order, the pressure changes by +1.45 and −1.30 GPa, which is a bulk modulus of 68.8 GPa. Each 1% of volume changes a by 0.29% and c by 0.41%.", "The integral of the spin density's size, which is 0.33 μB per atom, changes by −0.19% when squeezed and by +0.16% when stretched, so d ln m/d ln V is 0.09. The net moment changes by +0.001 and −0.002 μB per formula unit.", "The remaining notes are on the crystal's structure and ground state.", "The magnetic order is undecided, since a rougher run with opposed spins, which are slight within the atomic spheres, ended near or below parallel spins and wasn't followed up."]}, "run_times": {"this_property": ["r²SCAN+rVV10 relaxation in a fixed cell, 7 runs (6 atoms, 576 k-points, spin-polarised): from 13 s (1 step) to 22 s (4 steps) on 16 vCPUs (AMD EPYC), summing to 2.1 min."]}}